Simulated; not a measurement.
{"formula": "YScRh", "space_group": "Pnma", "property": "optical response and colour of a metal", "method": {"name": "r²SCAN", "program": "dft", "known_error": "In our tests on 21 metals, its reflectance near 633 nm missed the measured one by 4 percentage points in the median, but by 19 to 28 in copper, TiN and AuAl₂, and in an earlier test by 38 in VN."}, "notes": ["The spectrum is that of independent particles, without local fields or spin–orbit coupling. The free electrons' damping isn't calculated, but taken as 0.1 eV. The transitions between bands are smeared by 0.1 eV, and their lifetimes, which would smooth peaks and dips, are left out.", "A reflectance is a flat surface's at normal incidence, and the colour is that of its mirror reflection in daylight. They and ε are means over polarisations. The film is free-standing and has that mean ε, and the sunlight is AM1.5G. The sphere is far smaller than the wavelength, and a value for a range is a mean over photon energy. The dip is the lowest clear local minimum from 390 to 750 nm, and its place is only rough.", "The lowest plasmon is taken as the first energy at which ε₁ rises through zero with an ε₂ under 2, or under 5 if that zero is sharp. The strongest peak of energy loss can lie far higher. Over 8 eV ε₁ often grazes zero, so the plasmon can be many eV wide, and another zero could have counted. Its energy hasn't been tested against measurement."], "caution": "The crystal's structure or ground state is in some doubt; see the notes after the results.", "values": {"unscreened_plasma_energy_of_free_electrons_eV": 2.11, "least_unscreened_plasma_energy_over_polarisations_eV": 1.76, "polarisation_of_plasmon_and_onset": "along b", "lowest_plasmon_eV": 12.55, "interband_onset_eV": null, "reflectance_percent": {"450 nm": 47, "550 nm": 45, "633 nm": 50, "650 nm": 51}, "permittivity_at_633_nm": {"ε1": 0.24, "ε2": 17}, "dip_in_reflectance": {"wavelength_nm": 520, "reflectance_percent": 45}, "interband_ε2": {"0.5 eV": 56, "0.75 eV": 36, "1 eV": 28, "1.25 eV": 27, "1.5 eV": 25, "2 eV": 16, "3 eV": 15, "5 eV": 7.0}, "colour_CIELAB": {"L*": 74, "a*": 3, "b*": -1, "C*": 4}, "sunlight_absorbed_by_an_opaque_piece_percent": 47, "daylight_through_a_10_nm_film_percent": 29, "width_of_hyperbolic_range_eV": 0.0, "absorption_of_a_small_sphere_in_water_um2_per_um3": {"400 to 700 nm": 15, "700 to 1350 nm": 5.5}, "mean_interband_ε2_from_800_to_2500_nm": 32}, "structure": {"cell": {"a": 7.108, "b": 4.183, "c": 8.933}, "sites": [["Y", "4c", 0.0095, 0.25, 0.1745], ["Sc", "4c", 0.1407, 0.25, 0.5648], ["Rh", "4c", 0.2617, 0.25, 0.9025]], "relaxed_in": "r²SCAN", "starting_structure": "a guess, made by putting other elements into another crystal's structure, and relaxing or resizing it with learned potentials"}, "ground_state": {"method": "r²SCAN", "program": "dft", "energy_above_hull_meV_per_atom": 0, "magnetic_order": "none"}, "notes_on_the_results": {"notes": ["The free electrons' plasma energy is 2.11 eV (1.8 along a, 2.3 along b and 2.2 along c). The plasmon is given for light polarised along b, where the crystal conducts best. That polarisation's ε₁ first rises through zero at 0.85 eV, but with an ε₂ of 32 that is too damped to count as a plasmon. The lowest zero that is sharp, or has little loss, is the plasmon at 12.55 eV.", "For light polarised along b, the ε₂ of the transitions between bands is already over 1 at 0.3 eV, the lowest energy that is looked at, so no onset is given. A clear window, in which it stays under 1 just above the plasmon, is looked for only where the plasmon lies under 5 eV.", "At 633 nm, by axis, ε is 0.19 + 20i along a, −2.9 + 19i along b and 3.5 + 12i along c. Depending on the polarisation, it reflects 53% along a, 56% along b and 41% along c, a contrast of 14 points by the unrounded values.", "The absorption of a small sphere of it in water has no strong, clear peak between 0.5 and 5 eV, but rises to 76 μm² per μm³ by 5 eV. The sphere's plasmon needs ε₁ near −3.5 and a small ε₂.", "From 1.39 eV to 2.20 eV, ε₁ is negative for one polarisation and positive for another, and that is the widest of several such stretches. But to count as hyperbolic it has to be larger in size than ε₂ in both, and no such range is 0.05 eV wide. Within that stretch it comes nearest at 2.04 eV, where ε is 1.4 + 19i along a, −3.1 + 16i along b and 4.4 + 12i along c.", "The remaining notes are on the crystal's structure and ground state.", "Learned potentials relaxed some other structures of this formula and put them higher, and DFT didn't calculate them, so one may still be lower."]}, "run_times": {"this_property": ["r²SCAN single point with independent-particle optics (12 atoms, 240 k-points, 120-point k-mesh for the optics, 215 bands, k·p interpolation between the k-points): 2.8 min on 4 vCPUs (AMD EPYC)."]}}